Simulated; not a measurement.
{"formula": "MgZn4Bi", "space_group": "F-43m", "property": "electric field gradients and quadrupole couplings", "method": {"name": "r²SCAN", "program": "dft", "known_error": "In our tests on 74 crystals, 83 quadrupole couplings of various elements lay typically 10% from the measured ones, and within 25% four times in five, though small ones can be far off."}, "notes": ["The gradients are for atoms at rest. Vzz is the tensor's principal value of largest size. A coupling is the size of eQVzz/h, for the isotope's tabulated quadrupole moment Q (Stone, IAEA, INDC(NDS)-0833, 2021).", "Spin–orbit coupling is left out, which can move the gradients at and beside Bi. In our tests it moved some heavy elements' by next to nothing, and Bi's in Bi₂Se₃ by over half."], "values": {"sites": {"Mg": {"Vzz_1e21_V_per_m2": 0.0}, "Zn": {"Vzz_1e21_V_per_m2": -2.28, "asymmetry": 0.0, "Vzz_axis": "along ⟨111⟩", "isotope": "67Zn", "quadrupole_coupling_size_MHz": 6.72, "highest_NQR_line_MHz": 2.02}, "Bi": {"Vzz_1e21_V_per_m2": 0.0}}}, "structure": {"cell": {"a": 7.604}, "sites": [["Mg", "4a", 0, 0, 0], ["Zn", "16e", 0.6264, 0.6264, 0.6264], ["Bi", "4c", 0.25, 0.25, 0.25]], "relaxed_in": "r²SCAN", "starting_structure": "a calculated one from the Alexandria database"}, "ground_state": {"method": "r²SCAN", "program": "dft", "energy_above_hull_meV_per_atom": 172, "magnetic_order": "none"}, "notes_on_the_results": {"notes": ["Among the atoms of Zn, Vzz lies along 4 different directions."]}, "run_times": {"this_property": ["r²SCAN single point with electric field gradients, 2 runs (6 atoms): 25 s (12×12×12 k-mesh) and 29 s (15×15×15 k-mesh) on 4 vCPUs (Intel Xeon)."]}}